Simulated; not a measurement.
{"formula": "CdMoF6", "space_group": "R-3", "property": "Bader charges", "method": {"name": "r²SCAN+U (U = 2.7 eV on Mo), with Bader's analysis of the density", "program": "our DFT code", "known_error": "In our tests on over 100 crystals, our DFT code's and VASP's mean charges of an element differed by 0.01 e in the median, and by about 0.3 e at most, in perchlorates, where our DFT code's match a calculation with all the electrons."}, "notes": ["A Bader charge is not an oxidation state: in a salt it's usually smaller, and in an alloy it also counts how the atoms share the space.", "Our own script averages the atoms' charges, and gives any maximum of the density on a bond between two like atoms of a non-metal or metalloid to those atoms.", "The remaining notes are on the crystal's structure and ground state.", "The gap in r²SCAN+U may be too narrow, but a U on Mo or W can also open a gap in a crystal that is really a metal.", "r²SCAN+U can choose the wrong magnetic order, or give one to a crystal that really has none."], "caution": "The crystal's structure or ground state is in some doubt; see the notes after the results.", "structure": {"cell": {"a": 5.215, "c": 15.041}, "sites": [["Cd", "3a", 0, 0, 0], ["Mo", "3b", 0, 0, 0.5], ["F", "18f", 0.027, 0.3709, 0.2453]], "relaxed_in": "r²SCAN+U (U = 2.7 eV on Mo)", "starting_structure": "a calculated one, made by putting other elements into a structure from the Materials Project or the Crystallography Open Database and relaxing it with the learned potential PET-OMat"}, "values": {"mean_charges_e": {"Cd": 1.57, "Mo": 2.66, "F": -0.71}, "mean_basin_volumes_Å3": {"Cd": 14.3, "Mo": 10.5, "F": 15.5}}, "ground_state": {"method": "r²SCAN+U", "program": "our DFT code", "energy_above_hull_meV_per_atom": 0, "magnetic_order": "ferromagnetic", "kind_of_order_is_decided_in_this_method": false}, "notes_on_the_results": {"notes": ["The remaining notes are on the crystal's structure and ground state.", "The magnetic order is undecided, since the lowest states are too close to rank with confidence.", "The gap depends on the order: in r²SCAN+U and on the same k-points, another state, with opposed spins and no net moment, has a gap that is 0.06 eV wider."]}, "run_times": {"this_property": ["Our DFT code, r²SCAN+U single point with Bader charges (8 atoms, 400 k-points, spin-polarised): 15 s on 4 vCPUs (AMD EPYC)."]}}